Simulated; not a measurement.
{"formula": "PbZrO3", "space_group": "Imma", "property": "spin–orbit splittings at the band edges", "method": {"name": "r²SCAN with spin–orbit coupling", "program": "dft", "known_error": "In our tests on 11 semiconductors with no atom heavier than tellurium, r²SCAN's split-off energies were typically 5% under the measured ones (in Carrier and Wei, arXiv:cond-mat/0403409), while its gaps are usually too narrow, and its spin splittings have had only one test against measurement (Sakano et al., arXiv:1205.3005)."}, "notes": ["The bands, and so the gap, were made self-consistent with spin–orbit coupling, with no atom moved.", "The crystal has an inversion, which with time reversal keeps every level twofold, so no band's spins are split.", "Coordinates of k are in the reciprocal axes of the conventional cell.", "The remaining notes are on the crystal's structure and ground state.", "The gap in r²SCAN is typically 20 to 30% too narrow, by our tests.", "With spin–orbit coupling a gap in r²SCAN is usually too narrow, so it needn't be nearer the real one than the gap without."], "caution": "The crystal's structure or ground state is in some doubt; see the notes after the results.", "values": {"r²SCAN_gap_without_the_coupling_eV": 2.56, "r²SCAN_gap_with_the_coupling_eV": 2.25, "valence_top_at": "zone-boundary point k = (0.5, 0, 0.5)", "conduction_bottom_at": "zone-boundary point k = (0, 1, 0)", "valence_spin_splitting_meV": 0, "valence_spin_splitting_coefficient_α_eV_Å": 0, "conduction_spin_splitting_meV": 0, "conduction_spin_splitting_coefficient_α_eV_Å": 0}, "structure": {"cell": {"a": 5.857, "b": 8.196, "c": 5.897}, "sites": [["Pb", "4e", 0, 0.25, 0.481], ["Zr", "4a", 0, 0, 0], ["O", "4e", 0, 0.25, 0.9249], ["O", "8g", 0.25, 0.0455, 0.25]], "relaxed_in": "r²SCAN", "starting_structure": "a calculated one from the Open Quantum Materials Database"}, "ground_state": {"method": "r²SCAN", "program": "dft", "energy_above_hull_meV_per_atom": 47, "magnetic_order": "none"}, "notes_on_the_results": {"notes": ["Without the coupling, neither edge is a threefold level that lies clear of the other bands, so no split-off energy is given.", "The remaining notes are on the crystal's structure and ground state.", "Another structure of this formula, a measured one (COD 2003071) in space group Pbam, lies 13 meV per atom below the crystal."]}, "run_times": {"this_property": ["r²SCAN+SOC single point with band energies (10 atoms, 4×4×4 k-mesh, with a search for the band edges over many further k-points): 6 s on 16 vCPUs (AMD EPYC)."]}}